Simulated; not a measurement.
{"formula": "Sc6Co5", "space_group": "Immm", "property": "relaxed structure and formation energy", "method": {"name": "r²SCAN", "program": "dft", "known_error": "On magnetic metals in our tests, it missed measured formation enthalpies by 0.08 eV per atom and volumes by 2% on average. Its competing phases and elements may have used any of our builds. Put on one zero, their energies agreed within 0.13 meV per atom in nine of ten, but about one magnetic run in fifty ended in another state."}, "notes": ["A learned potential took the relaxation's first steps, and DFT finished it. No distortion of lower symmetry was looked for, except any that an order of spins or orbitals brings, so the crystal may be unstable against one.", "The hull is built from a list of measured and predicted phases of these elements, in the same method. Most of those were relaxed by a learned potential and then loosely by DFT, which in a few left the potential's cell as it was.", "In our tests the cohesive energies of 22 transition metals missed by 0.4 eV per atom on average, and a compound carries its elements' errors in proportion.", "The states at the Fermi level are averaged over about 0.1 eV.", "A label such as Sc1 counts that element's sites, in the structure's order.", "The formation energy is relative to hcp Sc (ferromagnetic in r²SCAN, unlike the real metal; the moments lower that metal by about 40 meV per Sc atom) and ferromagnetic fcc Co (lower in r²SCAN than its usual form).", "Our list of phases has no other structure of this formula, so none was compared.", "r²SCAN puts the magnetic metals Cr, Fe and Co too low in energy beside many of their compounds, so one that has been made can seem unstable, most of all where that element is among its competing phases. In our tests, the formation energies of CoSb, Co₂P, Zr₂Co, HfCo₂, FeGe, FeSi and Cr₃Si lay about 0.1 to 0.2 eV per atom above measured ones, but those of Pt's alloys with Cr or Fe (CrPt₃, FePt, FePt₃ and Fe₃Pt) lay about as far below.", "r²SCAN can give a metal moments that are too large, or that the real one lacks, and can choose the wrong order."], "structure": {"cell": {"a": 4.461, "b": 6.145, "c": 13.337}, "sites": [["Sc", "4g", 0, 0.2538, 0], ["Sc", "8l", 0, 0.2474, 0.3342], ["Co", "2b", 0, 0.5, 0.5], ["Co", "4i", 0, 0, 0.1649], ["Co", "4j", 0.5, 0, 0.3275]], "relaxed_in": "r²SCAN", "before_relaxation": {"source": "a calculated one from the Alexandria database", "space_group": "Immm", "cell": {"a": 4.411, "b": 6.139, "c": 13.282}, "sites": [["Sc", "4g", 0, 0.253, 0], ["Sc", "8l", 0, 0.247, 0.3346], ["Co", "2b", 0, 0.5, 0.5], ["Co", "4i", 0, 0, 0.164], ["Co", "4j", 0.5, 0, 0.3267]]}}, "values": {"formation_energy_eV_per_atom": -0.209, "energy_above_hull_meV_per_atom": 60, "cohesive_energy_eV_per_atom": 4.55, "band_gap_eV": 0.0, "states_at_fermi_level_per_eV_per_atom": 0.38, "unenhanced_sommerfeld_coefficient_mJ_per_K2_per_mol_of_atoms": 0.89, "density_g_per_cm3": 5.13, "volume_Å3_per_atom": 16.62, "magnetic_order": "antiferromagnetic", "kind_of_order_is_decided_in_this_method": true, "net_moment_μB_per_formula_unit": 0.0, "dimensions_of_bonding": 3, "is_polar": false, "nearest_neighbours_Å": {"Sc–Co": 2.66}, "neighbours": {"Sc1": "6 Co (2 at 2.70, 2 at 2.72 and 2 at 2.75 Å) and 6 Sc (1 at 3.03, 1 at 3.12 and 4 at 3.14 Å)", "Sc2": "7 Co (1 at 2.66, 3 at 2.70 and 3 at 2.72 Å) and 6 Sc at 3.04 to 3.17 Å", "Co1": "8 Sc (4 at 2.70 and 4 at 2.72 Å) and 4 Co at 3.13 Å", "Co2": "8 Sc (2 at 2.70 and 6 at 2.72 Å) and 6 Co (2 at 3.07, 2 at 3.11 and 2 at 3.13 Å)", "Co3": "8 Sc (2 at 2.66, 4 at 2.70 and 2 at 2.75 Å) and 4 Co (2 at 3.07 and 2 at 3.11 Å)"}, "lowest_mixture_of_other_formulas": [{"formula": "ScCo", "space_group": "Pm-3m", "share_of_atoms": 0.909, "formation_energy_eV_per_atom": -0.295, "structure_is_from": "the Materials Project"}, {"formula": "Sc", "share_of_atoms": 0.091}], "energy_above_that_mixture_meV_per_atom": 60}, "notes_on_the_results": {"notes": ["The relaxed crystal is itself among the listed phases, one from Alexandria."]}, "run_times": {"relaxation_and_ground_state": ["The learned potential PET-OMat, first guess at the structure, which DFT may not use (11 atoms): 8 s on 4 vCPUs (AMD EPYC).", "r²SCAN single point, 16 runs: from 12 s (11 atoms, 48 k-points, spin-polarised) to 6.2 min (22 atoms, 150 k-points, spin-polarised, light settings) on 4 vCPUs, summing to 19 min.", "r²SCAN single point (22 atoms, 252 k-points, spin-polarised): 73 s on 16 vCPUs (Intel Xeon).", "r²SCAN relaxation, 2 runs (11 atoms, spin-polarised): 1.8 min (480 k-points, 4 steps) and 2.4 min (192 k-points, 5 steps) on 4 vCPUs (Intel Xeon).", "r²SCAN relaxation (22 atoms, 96 k-points, spin-polarised, 5 steps): 4 s on one H100 GPU.", "r²SCAN relaxation (22 atoms, 96 k-points, spin-polarised, 5 steps): 25 s on 16 vCPUs (AMD EPYC).", "r²SCAN single point, 4 runs (spin-polarised, light settings): from 3.0 min (22 atoms, 200 k-points) to 9.2 min (22 atoms, 240 k-points) on 4 vCPUs, summing to 21 min.", "r²SCAN single point, 12 runs (spin-polarised, light settings): from 87 s (11 atoms, 243 k-points) to 9.8 min (22 atoms, 240 k-points) on 16 vCPUs, summing to 55 min.", "r²SCAN single point, 3 runs (spin-polarised, light settings): from 28 s (11 atoms, 243 k-points) to 2.8 min (22 atoms, 150 k-points) on one H100 GPU, summing to 5.2 min.", "r²SCAN single point, with its SCF unconverged, 12 runs (spin-polarised, light settings): from 2.2 min to 17 min (both of those: 11 atoms, 243 k-points) on 4 vCPUs, summing to 2.1 h.", "r²SCAN single point with band energies (22 atoms, 252 k-points, bands at 131 k-points, spin-polarised): 6 s on one H100 GPU.", "Together these used 26 vCPU-hours and 5.4 min of an H100."]}}